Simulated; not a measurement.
{"property": "capture of carriers at a defect's level", "host": "germanium", "formula": "Ge", "space_group": "Fd-3m", "defect": "Si on a site of Ge next to a vacancy of Ge", "symbol": "Si_Ge–v_Ge", "level": "(-1/-2)", "series": ["Capture at the levels of Si_Ge–v_Ge in germanium", "Capture at the (-1/-2) level of Si_Ge in germanium, alone and with a neighbouring defect", "Capture at the (-1/-2) level of v_Ge in germanium, alone and with a neighbouring defect"], "method": "Every value is calculated by DFT, and not measured, in our plane-wave PAW DFT code. Each is under its method's name: the screened hybrid HSE06; DD-r²SCAN, which is r²SCAN with a share of 1/ε∞ = 0.065 of unscreened exact exchange; the middle-range hybrid HISS; or plain r²SCAN, whose gap is too narrow. The cell has 216 sites, on the measured lattice (at 298 K, doi:10.1107/S0021889875010965), with a shifted 2×2×2 k-mesh and smooth cutoffs centred on 360 eV (HSE06 and HISS) and 390 eV (DD-r²SCAN and r²SCAN). The defect's runs and the band edges take large frozen cores for Ge. Each charge's start came from a search of many sites, shapes and spins in r²SCAN and HSE06, on an earlier build. HSE06 relaxed those starts. To find two states that a downhill path joins, one charge's structure is then given the other charge and relaxed. Each method relaxed both states at those spins, and followed each along the line through the minima, with closed shells kept unpolarised. Lower electronic states were searched for at both minima's structures, and not at the other points. The points take a looser SCF tolerance than the default, which moved a test's energy by under 0.2 meV. Where the carrier leaves its orbital on the defect, the difference of the two curves is extended as a straight line. Levels have Kumagai and Oba's correction (Phys. Rev. B 89, 195205), and count from that method's own band edges. Cross-sections follow Alkauskas, Yan and Van de Walle (Phys. Rev. B 90, 075202), on each method's anharmonic curves. All take HSE06's electron–phonon coupling with the bands within 26 meV of the edge, uncorrected for the cell's charge, and a point charge's Sommerfeld factor at HSE06's harmonic mean mass. That analysis is by our own code. There is no spin–orbit coupling, dispersion term, vibrational entropy or narrowing of the gap by vibrations.", "lab_check": {"result": "This kind missed most of the marks that were set before it was compared with measurements. Only its levels passed. The figures are HSE06's, mostly for Si, Ge and GaN, and no gate oxide or silicon nitride was checked.", "levels": "Passed in HSE06 and DD-r²SCAN, and missed in the other two. 55 of 57 were found, and missed by 0.13 eV on average (10% of the gap), and by up to 0.67. DD-r²SCAN's missed by 0.13, HISS's by 0.18 and r²SCAN's by 0.28. Differences within a host missed by 0.14 eV, which is 90% of their mean size, though those over 0.2 eV had the right sign in 93% of pairs. The only three in oxides (Ga₂O₃ and ZnO) were all about 0.4 eV too shallow (34 to 71% of their depth). HSE06's gaps of GaN and AlN are 8% too narrow, and the other hybrids' 5 to 16% too wide. Oxides' gaps may be further off.", "relaxation_energies": "Missed. 20 were too large by 0.17 eV on average (53% of the measured mean), as an offset and not a factor, and the other hybrids' were larger still. In GaN about 0.07 eV of that comes from how the measured ones are defined. Changes within a host were good to 28%, and those over 0.1 eV had the right sign in 96% of pairs. Ten phonon energies were 37% too low, largely as they leave out the ions beyond the cell.", "light": "Missed. All 16 energies were too low, by 0.45 eV on average (17%; DD-r²SCAN's missed by 12% and HISS's by 11%) and by up to 1.3 in ZnO, though changes over 0.2 eV within a host all had the right sign. Ten widths in GaN were within 11% on average, but their order was unreliable.", "cross_sections": "Missed badly. 30 of 44 got a value. The 16 that release under three times their relaxation energy were off by a median factor of 10, and by up to 10⁵. The other 14 were off by a median factor of about 6,000, and by up to 10¹⁰ or more, nearly all too low, as were all 7 at attractive centres.", "barriers": "Missed. The cross-sections' own had a value for only 11, which missed by 0.02 eV on average, or as much as their size. Of the 16 classical barriers on the curves, 8 were under 0.1 eV, and the rest were 0.12 to 2.3 eV. So a high barrier or a small cross-section here doesn't show that the real capture is slow."}, "known_error": "A random sample, of 69 levels of 25 defects, was repeated in HSE06 in a cell about twice as large, at one k-point. In gaps over 2 eV the levels moved by 0.3% of the gap on average, the relaxation energies by 1.5% of their mean and the barriers by 5% of theirs. In narrower gaps those were 1.3%, 7% and 27%, the last mostly in a few cases. Cross-sections typically moved under twofold, but at worst by over 10⁵ (in Ge). By the later, fuller set of those repeats, about one in nine distances between the minima, and one in seven Huang–Rhys factors, moved by 10% or more. Searching 26 crossings in all coordinates changed their barriers by about 20% of their mean, and lowered 5 by over 0.1 eV. In a small cell, VASP's HSE06 repeated 172 sums of the two relaxation energies to 0.3% of their mean in the wider gaps, and to 0.5% in the narrower. In one more it ended in another electronic state, and was 55% higher. A barrier that rests on an extended curve is rough. Searching 61 defects again, with three times the random moves, found a lower state at 7 of their 183 stable charges (4%).", "definitions": "Q is the mass-weighted distance along the straight line from the higher charge's minimum (x = 0) to the lower's (x = 1). A charge's relaxation energy is its energy at the other's structure above its own minimum. Its phonon energy is from the cell's curvature along Q about that minimum, and its Huang–Rhys factor counts the phonons in its relaxation. A barrier on the curves is the least classical energy at which the two states meet, with the carrier at its band's edge. Tunnelling or a crossing off the line can make a real activation energy far lower, and a repulsive centre's field adds to it. Marcus's is (released − λ)²/4λ, for the mean relaxation energy λ, where the two are within twofold. A capture is inverted if it releases more than the final charge's relaxation energy. Light's energies are vertical ones, between the level and that band's edge. They're given where they lie in the gap and both charges keep the carrier on the defect, and don't show that it glows. A width is at half height, for a Gaussian. It takes one vibration along the line for all those in the cell, and so is narrower than they would give wherever soft and stiff ones both take part. A cross-section is for direct capture by many phonons alone, into one final structure, and is the coefficient over √(3kT/m), with the density-of-states mass. It leaves out capture through excited or hydrogen-like states, other vibrations, Auger capture and light, so a real one can be far larger. The carrier is taken to be in its band, though many oxides trap holes by themselves. A host's atom between the sites, with an empty site beside it, has sometimes just swung aside by about 1 Å, with its bonds whole. A small v is a vacancy.", "notes_with_values_in_HSE06_unless_they_name_another_method": ["Some of these results are doubtful; see the notes after them."], "band_gap_eV": {"HSE06": 0.79, "DD-r²SCAN": 0.7, "HISS": 1.06, "r²SCAN": 0.45}, "level_above_valence_band_eV": {"HSE06": 0.38, "DD-r²SCAN": 0.35, "HISS": 0.46}, "distance_between_the_minima_u½Å": {"HSE06": 3.15, "DD-r²SCAN": 1.92, "HISS": 4.95}, "longest_move_of_an_atom_Å": {"HSE06": 0.17, "DD-r²SCAN": 0.1, "HISS": 0.35}, "states": [{"charge": -1, "net_spin_μB": 1, "structure_in_HSE06": "One Si lies 0.45 Å from a 4-fold site of Ge, with 4 Ge at 2.43 to 3.00 Å. A 4-fold site of Ge is empty, 2.07 Å from the Si.", "relaxation_is_a_rough_one_from_an_extended_curve_in": "HSE06 and HISS", "relaxation_energy_eV": {"HSE06": 0.06, "DD-r²SCAN": 0.02, "HISS": 0.16}, "phonon_energy_meV": {"HSE06": 8, "DD-r²SCAN": 8, "HISS": 8}, "Huang_Rhys_factor": {"HSE06": 7.4, "DD-r²SCAN": 3.2, "HISS": 20.0}}, {"charge": -2, "net_spin_μB": 2, "structure_in_HSE06": "One Si lies 0.33 Å from a 4-fold site of Ge, with 3 Ge at 2.43 to 2.46 Å. A 4-fold site of Ge is empty, 2.13 Å from the Si.", "relaxation_energy_eV": {"HSE06": 0.1, "DD-r²SCAN": 0.04, "HISS": 0.19}, "phonon_energy_meV": {"HSE06": 8, "DD-r²SCAN": 9, "HISS": 10}, "Huang_Rhys_factor": {"HSE06": 12.0, "DD-r²SCAN": 4.7, "HISS": 20.0}}], "electron_capture": {"reaction": "Si_Ge–v_Ge(-1) + e⁻ → Si_Ge–v_Ge(-2)", "centre": "repulsive", "energy_released_eV": {"HSE06": 0.41, "DD-r²SCAN": 0.36, "HISS": 0.6}, "barrier_rests_on_an_extended_curve_in": "DD-r²SCAN and HISS", "barrier_on_the_curves_eV": {"HSE06": 0.2, "DD-r²SCAN": "0.2 to 0.5, by where the extension begins", "HISS": 0.4}, "Marcus's_barrier_eV": {"HSE06": 0.36, "DD-r²SCAN": 0.77, "HISS": 0.26}, "emitted_light_eV": {"HSE06": 0.31, "DD-r²SCAN": 0.31, "HISS": 0.42}, "its_width_at_0_K_eV": {"HSE06": 0.08, "DD-r²SCAN": 0.06, "HISS": 0.09}, "absorbed_light_that_frees_the_carrier_eV": {"DD-r²SCAN": 0.38}, "doubts_on_the_cross_section": "In HSE06 the capture releases over three times its relaxation energy, where one vibration gives far too little, and other routes usually take over.", "direct_multiphonon_cross_section_at_300_K_cm²": {"HSE06": 9.8e-19}, "in_HSE06": {"coupling_eV_per_u½Å": 0.0072, "coupling_taken_at": "Si_Ge–v_Ge(-1)", "Sommerfeld_factor_at_300_K": 0.17, "coefficient_at_300_K_cm³_per_s": 2.5e-11, "cross_section_cm²": {"150 K": 4.6e-21, "450 K": 8.4e-18}, "its_activation_energy_near_300_K_eV": 0.16}}, "hole_capture": {"reaction": "Si_Ge–v_Ge(-2) + h⁺ → Si_Ge–v_Ge(-1)", "centre": "attractive", "energy_released_eV": {"HSE06": 0.38, "DD-r²SCAN": 0.35, "HISS": 0.46}, "barrier_rests_on_an_extended_curve_in": "HSE06, DD-r²SCAN and HISS", "barrier_on_the_curves_eV": {"HSE06": "0.4 to over 2.5, by where the extension begins", "DD-r²SCAN": "1.5 to 2.2, by where the extension begins", "HISS": "0.2 to 1.5, by where the extension begins"}, "Marcus's_barrier_eV": {"HSE06": 0.31, "DD-r²SCAN": 0.73, "HISS": 0.11}, "emitted_light_eV": {"DD-r²SCAN": 0.32}, "its_width_at_0_K_eV": {"DD-r²SCAN": 0.03}, "absorbed_light_that_frees_the_carrier_eV": {"HSE06": 0.48, "DD-r²SCAN": 0.39, "HISS": 0.65}, "no_cross_section": "The curves give none."}, "agreement_between_methods": {"the_level_lies": {"in the gap's lower half": "HSE06, DD-r²SCAN and HISS"}, "the_electron's_capture_is": {"inverted": "HSE06, DD-r²SCAN and HISS"}, "the_hole's_capture_is": {"inverted": "HSE06, DD-r²SCAN and HISS"}, "range_of_λ_among_the_hybrids_as_percent_of_its_mean": 150}, "atoms_in_HSE06": {"orbital_that_takes_the_carrier": "By Löwdin's projections at x = 0.5 and one k-point, which can make like atoms differ, it has 21% on Si1 (mostly p), 14% on Ge1 (mostly p) and 6% on Ge7 (mostly p), and 19% on the half of the atoms that is furthest from the defect.", "bonds_and_near_distances_that_change_most_Å_from_-1_to_-2": ["Ge1–Si1 3.001 → 3.240", "Ge2–Ge1 3.387 → 3.282", "Ge3–Ge1 3.386 → 3.282", "Ge6–Si1 2.525 → 2.457", "Ge1–Ge7 2.614 → 2.549", "Ge8–Ge6 2.532 → 2.487", "Ge9–Ge7 2.527 → 2.484", "Ge9–Ge11 2.494 → 2.469", "Ge8–Ge10 2.494 → 2.469"], "shortest_distances_between_a_vacancy's_neighbours_Å": ["Ge–Si 3.00 → 3.24 (4.00 in the perfect crystal)", "Ge–Ge 3.26 → 3.17 (4.00 in the perfect crystal)", "Ge–Ge 3.39 → 3.28 (4.00 in the perfect crystal)", "Ge–Ge 3.39 → 3.28 (4.00 in the perfect crystal)", "Ge–Si 3.46 → 3.41 (4.00 in the perfect crystal)", "Ge–Si 3.46 → 3.41 (4.00 in the perfect crystal)"], "columns": "atom | place at x = 0, in Å from the defect's middle | move to x = 1, in Å | moments at x = 0 and 1, in μB", "nearest_atoms": ["Si1 | -0.55 -0.55 -0.69 | -0.10 -0.10 0.09 | 0.01 0.24", "Ge1 | 1.57 1.57 -0.65 | 0.07 0.07 0.12 | 0.02 0.14", "Ge2 | 1.70 -0.61 1.94 | -0.03 0.03 -0.04 | 0.15 0.16", "Ge3 | -0.61 1.70 1.94 | 0.03 -0.03 -0.04 | 0.15 0.16", "Ge4 | 0.54 -2.19 -2.10 | -0.04 0.00 0.03 | 0.01 0.03", "Ge5 | -2.19 0.55 -2.10 | 0.00 -0.04 0.03 | 0.01 0.03", "Ge6 | -2.07 -2.07 0.64 | -0.09 -0.09 -0.01 | 0.00 0.04", "Ge7 | 3.17 3.18 0.66 | 0.07 0.07 -0.03 | 0.00 0.06", "Ge8 | -3.58 -3.58 -0.70 | -0.05 -0.05 0.00 | 0.00 0.03", "Ge9 | 4.68 4.68 -0.70 | 0.05 0.05 0.00 | 0.00 0.03", "Ge10 | -5.05 -5.05 0.68 | -0.03 -0.03 0.00 | 0.00 0.01", "Ge11 | 6.15 6.15 0.68 | 0.03 0.03 0.00 | 0.00 0.01"]}, "curves_in_HSE06": {"columns": "x | Q in u½Å | the cell's energy in eV above its own minimum, of Si_Ge–v_Ge(-1) | of Si_Ge–v_Ge(-2). Brackets mark a point that the curve leaves out, as one charge's electrons are changing their state there or before it, and a dash one that wasn't obtained.", "points": ["-3.83 | -12.09 | 2.691 | –", "-3.12 | -9.83 | 1.471 | –", "-2.31 | -7.27 | 0.660 | (1.236)", "-1.48 | -4.68 | 0.226 | 0.655", "0.00 | 0.00 | 0.000 | 0.096", "0.25 | 0.79 | 0.004 | 0.053", "0.50 | 1.58 | 0.015 | 0.024", "0.75 | 2.37 | 0.031 | 0.006", "1.00 | 3.15 | (0.048) | 0.000", "2.24 | 7.08 | (0.173) | 0.114", "3.72 | 11.72 | – | 0.730", "4.57 | 14.43 | – | 1.416", "5.62 | 17.74 | – | 2.601"]}, "host_crystal": {"primitive_cell_Å": ["0.0000 2.8289 -2.8289", "-2.8285 -2.8288 0.0000", "0.0000 2.8289 2.8289"], "supercell_matrix": [[3, 6, 3], [3, 0, 3], [3, 0, -3]], "nearest_image_Å": 17, "means_over_directions_in_HSE06": {"optical_permittivity": 15.36, "static_permittivity": 15.4}, "masses_of_one_band_and_valley_in_HSE06": {"electron": {"density_of_states": 0.21, "harmonic_mean": 0.12}, "hole": {"density_of_states": 0.39, "harmonic_mean": 0.077}}}, "notes_on_the_results": {"notes_with_values_in_HSE06_unless_they_name_another_method": ["In the search for starts Si_Ge–v_Ge(-1) had another spin within 0.1 eV, so its spin is undecided.", "Si_Ge–v_Ge(-2) has parallel spins that are shared among several atoms, which a hybrid's single determinant may favour too much.", "In the search for starts Si_Ge–v_Ge(-2) had another spin within 0.1 eV, so its spin is undecided.", "In the search for starts this pair at -1 and -2 lay above its separated parts at every Fermi level, so there it isn't bound, and would last only while they can't move.", "In HSE06 and HISS the range of the hole's barrier includes an extension from a point at which two orbitals seem to mix, which tends to be too high.", "In HSE06 the curves leave out one or more points at or between the minima, from where the energy or slope breaks from their trend, so barriers beyond that are less sure.", "In HISS an atom ended over 0.25 Å from its start, so the values are for another structure than HSE06's.", "In HISS Si_Ge–v_Ge(-1) changes its electronic state on the way to the valence band, probably as its remaining electron hops to the carrier's atom. Its curve is extended from before that change.", "In r²SCAN a carrier spread over the cell on relaxing, so there are no values."]}, "run_times": ["HSE06 relaxation and search for lower electronic states in our DFT code, 3 runs (215 atoms): 62 to 72 s each on one H100.", "HSE06 in our DFT code: both charges' relaxations, the points of both curves, and the searches for lower electronic states (215 atoms): 464 s on one H100.", "HSE06 relaxation of the perfect supercell, and band edges in the primitive cell, in our DFT code (216 atoms): 15 s on one H100.", "HSE06 electron–phonon couplings with the band edges in our DFT code (215 atoms): 375 s on one H100.", "DD-r²SCAN in our DFT code: both charges' relaxations, the points of both curves, and the searches for lower electronic states (215 atoms): 792 s on one H100.", "DD-r²SCAN relaxation of the perfect supercell, and band edges in the primitive cell, in our DFT code (216 atoms): 21 s on one H200.", "HISS in our DFT code: both charges' relaxations, the points of both curves, and the searches for lower electronic states (215 atoms): 663 s on one H100.", "HISS relaxation of the perfect supercell, and band edges in the primitive cell, in our DFT code (216 atoms): 36 s on one H200.", "r²SCAN in our DFT code: both charges' relaxations, the points of both curves, and the searches for lower electronic states (215 atoms): 5,296 s on 32 vCPUs (AMD EPYC 9755).", "r²SCAN relaxation of the perfect supercell, and band edges in the primitive cell, in our DFT code (216 atoms): 46 s on 32 vCPUs (AMD EPYC)."]}